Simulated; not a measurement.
{"formula": "Ca2LaAgS4", "space_group": "P2/m", "property": "effective masses", "method": {"name": "r²SCAN without spin–orbit coupling or phonons, as the bare bands' conductivity masses, averaged over each edge's carriers at 300 K", "program": "The DFT code and BoltzTraP2 26.3.1", "known_error": "In our tests against HSE06 with spin–orbit coupling, r²SCAN's mean masses were 8% off for the electrons of 12 semiconductors and 13% off for the holes of nine, which were mostly too light."}, "notes": ["A carrier's mass is the harmonic mean over directions.", "The distance to the next band is the least at one k-point, among the states within 0.1 eV of the edge.", "Coordinates of k are in the reciprocal axes of the conventional cell.", "The remaining notes are on the crystal's structure and ground state.", "r²SCAN puts Cu's and Ag's filled d levels too high, so such a compound's gap is typically 0.6 to 1.1 eV too narrow, and can close."], "structure": {"cell": {"a": 6.871, "b": 4.11, "c": 7.081, "beta": 109.26}, "sites": [["Ag", "1a", 0, 0, 0], ["Ca", "1f", 0, 0.5, 0.5], ["Ca", "1g", 0.5, 0, 0.5], ["La", "1e", 0.5, 0.5, 0], ["S", "2m", 0.2494, 0, 0.7441], ["S", "2n", 0.253, 0.5, 0.2553]], "relaxed_in": "r²SCAN", "starting_structure": "a calculated one from the Alexandria database"}, "values": {"electron_mass_mₑ": 0.59, "electron_masses_by_direction_mₑ": {"along [101]": 0.39, "along b": 0.41, "at 2° from [10−1]": 9.3}, "electron_density_of_states_mass_mₑ": 1.0, "effective_density_of_conduction_states_at_300_K_per_cm3": 2.7e+19, "conduction_bottom_at": "Γ", "distance_to_the_next_conduction_band_eV": 1.46, "hole_mass_mₑ": 1.4, "hole_masses_by_direction_mₑ": {"at 2° from [101]": 0.85, "along b": 1.3, "along [10−1]": 7.7}, "hole_density_of_states_mass_mₑ": 4.4, "effective_density_of_valence_states_at_300_K_per_cm3": 2.3e+20, "valence_top_at": "zone-boundary point k = (0.5, 0, 0)", "distance_to_the_next_valence_band_eV": 0.0}, "ground_state": {"method": "r²SCAN", "program": "dft", "energy_above_hull_meV_per_atom": 80, "magnetic_order": "none"}, "run_times": {"this_property": ["r²SCAN single point with band energies, 2 runs (8 atoms, 54 k-points): 9 s (bands at 10 k-points) and 11 s (bands at 78 k-points) on 4 vCPUs (Intel Xeon).", "r²SCAN single point with band energies, 4 runs (8 atoms, 54 k-points): from 6 s (bands at 258 k-points) to 19 s (bands at 320 k-points) on 16 vCPUs (Intel Xeon), summing to 44 s.", "BoltzTraP2, band interpolation and Boltzmann transport (8 atoms, 3 bands, 594 irreducible k-points): 28 s on 4 vCPUs (AMD EPYC).", "Together these used 15 vCPU-minutes."]}}